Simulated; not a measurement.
{"series": "exchange with a surface group, as the site's atoms change (reaction: AsH₃(g) + Cl* → AsH₂* + HCl(g); crystal: Si; face: (001)-2×1; cover of the other sites: Cl)", "what_changes": "the site's atoms", "about": "These values are gathered from the members' own records, and the series may have further members that aren't given here. A pair of members is compared in the methods that have both. The methods disagree on it if two put it in opposite orders, each by more than any stated margin, and it's otherwise too close to tell if one is within that margin. Signs are counted likewise. A percentage is null where the mean size is within the margin. Agreement between methods doesn't show that they're right.", "quantities": [{"quantity": "the barrier from the lowest earlier minimum on the surface to the saddle, in eV", "methods_and_checks": ["Plane-wave PAW DFT on slabs in VASP 6.6.1, with no zero-point terms. A learned potential proposed the structures, r²SCAN+rVV10 converged them, and any other method is a single point on those. This sort of step hasn't been checked against measurements. Where 17 of our saddles' energies from the gas were set against experiments, mostly for small molecules on silicon and metals, r²SCAN+rVV10 was off by 0.38 eV on average (70% of their mean size), and too low in 16. On the same structures the error was 0.30 eV (55%) in rev-vdW-DF2, 0.28 eV (51%) in RPBE. These checks, and any counts of repeated searches, are from calculations in our DFT code, another code. On our DFT code's structures for 81 cases, VASP's barriers and energies differed from that code's by a mean 0.016 eV in r²SCAN+rVV10 (1.4% of their mean size), by 0.009 eV or less in HSE06-D3(BJ) and RPBE (under 1%), and by 0.031 eV in rev-vdW-DF2 (3%). In the 38 quickest of 64 cases that were repeated whole, r²SCAN+rVV10's values differed by a median 0.013 eV (1%). But three of those searches ended with another path or site, and had values up to fourfold, or 1.5 eV, apart. RPBE has no dispersion term, so can put a state that dispersion binds, as it does a large adsorbed molecule, far too high. The methods' agreement is therefore also counted without it. A value “on a cluster” is a hybrid's on the slab, corrected to the named method on a cluster that is cut from it, and so isn't independent of that hybrid's."], "members": [{"member": "at a surface Ge atom next to Si", "note": "Its own record lists a doubt.", "r²SCAN+rVV10": 0.82, "CCSD(T) on a cluster": 0.96, "HSE06-D3(BJ)": 0.72, "rev-vdW-DF2": 0.77, "RPBE": 1.57, "ωB97M-V on a cluster": 0.95}, {"member": "at a surface Si atom", "note": "Its own record lists a doubt.", "r²SCAN+rVV10": 1.15, "CCSD(T) on a cluster": 1.3, "HSE06-D3(BJ)": 1.02, "rev-vdW-DF2": 1.07, "RPBE": 1.87, "ωB97M-V on a cluster": 1.28}], "agreement": {"margin": 0.03, "all methods but CCSD(T) on a cluster and RPBE and ωB97M-V on a cluster": {"on_each_member's_sign": {"agree": 2, "disagree": 0}, "on_each_pair's_order": {"agree": 1, "disagree": 0}}, "all methods": {"on_each_member's_sign": {"agree": 2, "disagree": 0}, "on_each_pair's_order": {"agree": 1, "disagree": 0}}, "HSE06-D3(BJ) against r²SCAN+rVV10": {"on_each_member's_sign": {"agree": 2, "disagree": 0}, "on_each_pair's_order": {"agree": 1, "disagree": 0}, "mean_difference": -0.115, "mean_absolute_difference_as_percent_of_the_mean_size": 11.7, "mean_absolute_difference_in_changes_between_members_as_percent_of_their_mean_size": 9.1}, "rev-vdW-DF2 against r²SCAN+rVV10": {"on_each_member's_sign": {"agree": 2, "disagree": 0}, "on_each_pair's_order": {"agree": 1, "disagree": 0}, "mean_difference": -0.065, "mean_absolute_difference_as_percent_of_the_mean_size": 6.6, "mean_absolute_difference_in_changes_between_members_as_percent_of_their_mean_size": 9.1}, "CCSD(T) on a cluster against r²SCAN+rVV10": {"on_each_member's_sign": {"agree": 2, "disagree": 0}, "on_each_pair's_order": {"agree": 1, "disagree": 0}, "mean_difference": 0.145, "mean_absolute_difference_as_percent_of_the_mean_size": 14.7, "mean_absolute_difference_in_changes_between_members_as_percent_of_their_mean_size": 3.0}, "RPBE against r²SCAN+rVV10": {"on_each_member's_sign": {"agree": 2, "disagree": 0}, "on_each_pair's_order": {"agree": 1, "disagree": 0}, "mean_difference": 0.735, "mean_absolute_difference_as_percent_of_the_mean_size": 74.6, "mean_absolute_difference_in_changes_between_members_as_percent_of_their_mean_size": 9.1}, "ωB97M-V on a cluster against r²SCAN+rVV10": {"on_each_member's_sign": {"agree": 2, "disagree": 0}, "on_each_pair's_order": {"agree": 1, "disagree": 0}, "mean_difference": 0.13, "mean_absolute_difference_as_percent_of_the_mean_size": 13.2, "mean_absolute_difference_in_changes_between_members_as_percent_of_their_mean_size": 0.0}}}, {"quantity": "the largest rise on the whole way from the reactants to the products, any desorption included, in eV", "methods_and_checks": ["Plane-wave PAW DFT on slabs in VASP 6.6.1, with no zero-point terms. A learned potential proposed the structures, r²SCAN+rVV10 converged them, and any other method is a single point on those. This sort of step hasn't been checked against measurements. Where 17 of our saddles' energies from the gas were set against experiments, mostly for small molecules on silicon and metals, r²SCAN+rVV10 was off by 0.38 eV on average (70% of their mean size), and too low in 16. On the same structures the error was 0.30 eV (55%) in rev-vdW-DF2, 0.28 eV (51%) in RPBE. These checks, and any counts of repeated searches, are from calculations in our DFT code, another code. On our DFT code's structures for 81 cases, VASP's barriers and energies differed from that code's by a mean 0.016 eV in r²SCAN+rVV10 (1.4% of their mean size), by 0.009 eV or less in HSE06-D3(BJ) and RPBE (under 1%), and by 0.031 eV in rev-vdW-DF2 (3%). In the 38 quickest of 64 cases that were repeated whole, r²SCAN+rVV10's values differed by a median 0.013 eV (1%). But three of those searches ended with another path or site, and had values up to fourfold, or 1.5 eV, apart. RPBE has no dispersion term, so can put a state that dispersion binds, as it does a large adsorbed molecule, far too high. The methods' agreement is therefore also counted without it. A value “on a cluster” is a hybrid's on the slab, corrected to the named method on a cluster that is cut from it, and so isn't independent of that hybrid's."], "members": [{"member": "at a surface Ge atom next to Si", "note": "Its own record lists a doubt.", "r²SCAN+rVV10": 0.82, "CCSD(T) on a cluster": 0.96, "HSE06-D3(BJ)": 0.72, "rev-vdW-DF2": 0.77, "RPBE": 1.65, "ωB97M-V on a cluster": 0.95}, {"member": "at a surface Si atom", "note": "Its own record lists a doubt.", "r²SCAN+rVV10": 1.15, "CCSD(T) on a cluster": 1.3, "HSE06-D3(BJ)": 1.02, "rev-vdW-DF2": 1.07, "RPBE": 1.96, "ωB97M-V on a cluster": 1.28}], "agreement": {"margin": 0.03, "all methods but CCSD(T) on a cluster and RPBE and ωB97M-V on a cluster": {"on_each_member's_sign": {"agree": 2, "disagree": 0}, "on_each_pair's_order": {"agree": 1, "disagree": 0}}, "all methods": {"on_each_member's_sign": {"agree": 2, "disagree": 0}, "on_each_pair's_order": {"agree": 1, "disagree": 0}}, "HSE06-D3(BJ) against r²SCAN+rVV10": {"on_each_member's_sign": {"agree": 2, "disagree": 0}, "on_each_pair's_order": {"agree": 1, "disagree": 0}, "mean_difference": -0.115, "mean_absolute_difference_as_percent_of_the_mean_size": 11.7, "mean_absolute_difference_in_changes_between_members_as_percent_of_their_mean_size": 9.1}, "rev-vdW-DF2 against r²SCAN+rVV10": {"on_each_member's_sign": {"agree": 2, "disagree": 0}, "on_each_pair's_order": {"agree": 1, "disagree": 0}, "mean_difference": -0.065, "mean_absolute_difference_as_percent_of_the_mean_size": 6.6, "mean_absolute_difference_in_changes_between_members_as_percent_of_their_mean_size": 9.1}, "CCSD(T) on a cluster against r²SCAN+rVV10": {"on_each_member's_sign": {"agree": 2, "disagree": 0}, "on_each_pair's_order": {"agree": 1, "disagree": 0}, "mean_difference": 0.145, "mean_absolute_difference_as_percent_of_the_mean_size": 14.7, "mean_absolute_difference_in_changes_between_members_as_percent_of_their_mean_size": 3.0}, "RPBE against r²SCAN+rVV10": {"on_each_member's_sign": {"agree": 2, "disagree": 0}, "on_each_pair's_order": {"agree": 1, "disagree": 0}, "mean_difference": 0.82, "mean_absolute_difference_as_percent_of_the_mean_size": 83.2, "mean_absolute_difference_in_changes_between_members_as_percent_of_their_mean_size": 6.1}, "ωB97M-V on a cluster against r²SCAN+rVV10": {"on_each_member's_sign": {"agree": 2, "disagree": 0}, "on_each_pair's_order": {"agree": 1, "disagree": 0}, "mean_difference": 0.13, "mean_absolute_difference_as_percent_of_the_mean_size": 13.2, "mean_absolute_difference_in_changes_between_members_as_percent_of_their_mean_size": 0.0}}}, {"quantity": "the saddle's energy from the gas, in eV", "methods_and_checks": ["Plane-wave PAW DFT on slabs in VASP 6.6.1, with no zero-point terms. A learned potential proposed the structures, r²SCAN+rVV10 converged them, and any other method is a single point on those. This sort of step hasn't been checked against measurements. Where 17 of our saddles' energies from the gas were set against experiments, mostly for small molecules on silicon and metals, r²SCAN+rVV10 was off by 0.38 eV on average (70% of their mean size), and too low in 16. On the same structures the error was 0.30 eV (55%) in rev-vdW-DF2, 0.28 eV (51%) in RPBE. These checks, and any counts of repeated searches, are from calculations in our DFT code, another code. On our DFT code's structures for 81 cases, VASP's barriers and energies differed from that code's by a mean 0.016 eV in r²SCAN+rVV10 (1.4% of their mean size), by 0.009 eV or less in HSE06-D3(BJ) and RPBE (under 1%), and by 0.031 eV in rev-vdW-DF2 (3%). In the 38 quickest of 64 cases that were repeated whole, r²SCAN+rVV10's values differed by a median 0.013 eV (1%). But three of those searches ended with another path or site, and had values up to fourfold, or 1.5 eV, apart. RPBE has no dispersion term, so can put a state that dispersion binds, as it does a large adsorbed molecule, far too high. The methods' agreement is therefore also counted without it. A value “on a cluster” is a hybrid's on the slab, corrected to the named method on a cluster that is cut from it, and so isn't independent of that hybrid's."], "members": [{"member": "at a surface Ge atom next to Si", "note": "Its own record lists a doubt.", "r²SCAN+rVV10": 0.67, "CCSD(T) on a cluster": 0.78, "HSE06-D3(BJ)": 0.52, "rev-vdW-DF2": 0.63, "RPBE": 1.65, "ωB97M-V on a cluster": 0.77}, {"member": "at a surface Si atom", "note": "Its own record lists a doubt.", "r²SCAN+rVV10": 1.01, "CCSD(T) on a cluster": 1.13, "HSE06-D3(BJ)": 0.83, "rev-vdW-DF2": 0.94, "RPBE": 1.96, "ωB97M-V on a cluster": 1.11}], "agreement": {"margin": 0.03, "all methods but CCSD(T) on a cluster and RPBE and ωB97M-V on a cluster": {"on_each_member's_sign": {"agree": 2, "disagree": 0}, "on_each_pair's_order": {"agree": 1, "disagree": 0}}, "all methods": {"on_each_member's_sign": {"agree": 2, "disagree": 0}, "on_each_pair's_order": {"agree": 1, "disagree": 0}}, "HSE06-D3(BJ) against r²SCAN+rVV10": {"on_each_member's_sign": {"agree": 2, "disagree": 0}, "on_each_pair's_order": {"agree": 1, "disagree": 0}, "mean_difference": -0.165, "mean_absolute_difference_as_percent_of_the_mean_size": 19.6, "mean_absolute_difference_in_changes_between_members_as_percent_of_their_mean_size": 8.8}, "rev-vdW-DF2 against r²SCAN+rVV10": {"on_each_member's_sign": {"agree": 2, "disagree": 0}, "on_each_pair's_order": {"agree": 1, "disagree": 0}, "mean_difference": -0.055, "mean_absolute_difference_as_percent_of_the_mean_size": 6.5, "mean_absolute_difference_in_changes_between_members_as_percent_of_their_mean_size": 8.8}, "CCSD(T) on a cluster against r²SCAN+rVV10": {"on_each_member's_sign": {"agree": 2, "disagree": 0}, "on_each_pair's_order": {"agree": 1, "disagree": 0}, "mean_difference": 0.115, "mean_absolute_difference_as_percent_of_the_mean_size": 13.7, "mean_absolute_difference_in_changes_between_members_as_percent_of_their_mean_size": 2.9}, "RPBE against r²SCAN+rVV10": {"on_each_member's_sign": {"agree": 2, "disagree": 0}, "on_each_pair's_order": {"agree": 1, "disagree": 0}, "mean_difference": 0.965, "mean_absolute_difference_as_percent_of_the_mean_size": 114.9, "mean_absolute_difference_in_changes_between_members_as_percent_of_their_mean_size": 8.8}, "ωB97M-V on a cluster against r²SCAN+rVV10": {"on_each_member's_sign": {"agree": 2, "disagree": 0}, "on_each_pair's_order": {"agree": 1, "disagree": 0}, "mean_difference": 0.1, "mean_absolute_difference_as_percent_of_the_mean_size": 11.9, "mean_absolute_difference_in_changes_between_members_as_percent_of_their_mean_size": 0.0}}}, {"quantity": "the adsorption energy, in eV", "methods_and_checks": ["Plane-wave PAW DFT on slabs in VASP 6.6.1, with no zero-point terms. A learned potential proposed the structures, r²SCAN+rVV10 converged them, and any other method is a single point on those. This sort of step hasn't been checked against measurements. Where 17 of our saddles' energies from the gas were set against experiments, mostly for small molecules on silicon and metals, r²SCAN+rVV10 was off by 0.38 eV on average (70% of their mean size), and too low in 16. On the same structures the error was 0.30 eV (55%) in rev-vdW-DF2, 0.28 eV (51%) in RPBE. These checks, and any counts of repeated searches, are from calculations in our DFT code, another code. On our DFT code's structures for 81 cases, VASP's barriers and energies differed from that code's by a mean 0.016 eV in r²SCAN+rVV10 (1.4% of their mean size), by 0.009 eV or less in HSE06-D3(BJ) and RPBE (under 1%), and by 0.031 eV in rev-vdW-DF2 (3%). In the 38 quickest of 64 cases that were repeated whole, r²SCAN+rVV10's values differed by a median 0.013 eV (1%). But three of those searches ended with another path or site, and had values up to fourfold, or 1.5 eV, apart. RPBE has no dispersion term, so can put a state that dispersion binds, as it does a large adsorbed molecule, far too high. The methods' agreement is therefore also counted without it. A value “on a cluster” is a hybrid's on the slab, corrected to the named method on a cluster that is cut from it, and so isn't independent of that hybrid's."], "members": [{"member": "at a surface Ge atom next to Si", "note": "Its own record lists a doubt.", "r²SCAN+rVV10": -0.15, "CCSD(T) on a cluster": -0.18, "HSE06-D3(BJ)": -0.2, "rev-vdW-DF2": -0.14, "RPBE": 0.08, "ωB97M-V on a cluster": -0.18}, {"member": "at a surface Si atom", "note": "Its own record lists a doubt.", "r²SCAN+rVV10": -0.14, "CCSD(T) on a cluster": -0.17, "HSE06-D3(BJ)": -0.19, "rev-vdW-DF2": -0.13, "RPBE": 0.09, "ωB97M-V on a cluster": -0.17}], "agreement": {"margin": 0.03, "all methods but CCSD(T) on a cluster and RPBE and ωB97M-V on a cluster": {"on_each_member's_sign": {"agree": 2, "disagree": 0}, "on_each_pair's_order": {"agree": 0, "disagree": 0, "too_close_to_tell": 1}}, "all methods": {"on_each_member's_sign": {"agree": 0, "disagree": 2}, "on_each_pair's_order": {"agree": 0, "disagree": 0, "too_close_to_tell": 1}}, "HSE06-D3(BJ) against r²SCAN+rVV10": {"on_each_member's_sign": {"agree": 2, "disagree": 0}, "on_each_pair's_order": {"agree": 0, "disagree": 0, "too_close_to_tell": 1}, "mean_difference": -0.05, "mean_absolute_difference_as_percent_of_the_mean_size": 34.5, "mean_absolute_difference_in_changes_between_members_as_percent_of_their_mean_size": null}, "rev-vdW-DF2 against r²SCAN+rVV10": {"on_each_member's_sign": {"agree": 2, "disagree": 0}, "on_each_pair's_order": {"agree": 0, "disagree": 0, "too_close_to_tell": 1}, "mean_difference": 0.01, "mean_absolute_difference_as_percent_of_the_mean_size": 6.9, "mean_absolute_difference_in_changes_between_members_as_percent_of_their_mean_size": null}, "CCSD(T) on a cluster against r²SCAN+rVV10": {"on_each_member's_sign": {"agree": 2, "disagree": 0}, "on_each_pair's_order": {"agree": 0, "disagree": 0, "too_close_to_tell": 1}, "mean_difference": -0.03, "mean_absolute_difference_as_percent_of_the_mean_size": 20.7, "mean_absolute_difference_in_changes_between_members_as_percent_of_their_mean_size": null}, "RPBE against r²SCAN+rVV10": {"on_each_member's_sign": {"agree": 0, "disagree": 2}, "on_each_pair's_order": {"agree": 0, "disagree": 0, "too_close_to_tell": 1}, "mean_difference": 0.23, "mean_absolute_difference_as_percent_of_the_mean_size": 158.6, "mean_absolute_difference_in_changes_between_members_as_percent_of_their_mean_size": null}, "ωB97M-V on a cluster against r²SCAN+rVV10": {"on_each_member's_sign": {"agree": 2, "disagree": 0}, "on_each_pair's_order": {"agree": 0, "disagree": 0, "too_close_to_tell": 1}, "mean_difference": -0.03, "mean_absolute_difference_as_percent_of_the_mean_size": 20.7, "mean_absolute_difference_in_changes_between_members_as_percent_of_their_mean_size": null}}}, {"quantity": "the reaction energy, in eV", "methods_and_checks": ["Plane-wave PAW DFT on slabs in VASP 6.6.1, with no zero-point terms. A learned potential proposed the structures, r²SCAN+rVV10 converged them, and any other method is a single point on those. This sort of step hasn't been checked against measurements. Where 17 of our saddles' energies from the gas were set against experiments, mostly for small molecules on silicon and metals, r²SCAN+rVV10 was off by 0.38 eV on average (70% of their mean size), and too low in 16. On the same structures the error was 0.30 eV (55%) in rev-vdW-DF2, 0.28 eV (51%) in RPBE. These checks, and any counts of repeated searches, are from calculations in our DFT code, another code. On our DFT code's structures for 81 cases, VASP's barriers and energies differed from that code's by a mean 0.016 eV in r²SCAN+rVV10 (1.4% of their mean size), by 0.009 eV or less in HSE06-D3(BJ) and RPBE (under 1%), and by 0.031 eV in rev-vdW-DF2 (3%). In the 38 quickest of 64 cases that were repeated whole, r²SCAN+rVV10's values differed by a median 0.013 eV (1%). But three of those searches ended with another path or site, and had values up to fourfold, or 1.5 eV, apart. RPBE has no dispersion term, so can put a state that dispersion binds, as it does a large adsorbed molecule, far too high. The methods' agreement is therefore also counted without it. A value “on a cluster” is a hybrid's on the slab, corrected to the named method on a cluster that is cut from it, and so isn't independent of that hybrid's."], "members": [{"member": "at a surface Ge atom next to Si", "note": "Its own record lists a doubt.", "r²SCAN+rVV10": -0.02, "CCSD(T) on a cluster": -0.12, "HSE06-D3(BJ)": -0.15, "rev-vdW-DF2": -0.02, "RPBE": 0.12, "ωB97M-V on a cluster": -0.07}, {"member": "at a surface Si atom", "note": "Its own record lists a doubt.", "r²SCAN+rVV10": 0.31, "CCSD(T) on a cluster": 0.23, "HSE06-D3(BJ)": 0.17, "rev-vdW-DF2": 0.3, "RPBE": 0.44, "ωB97M-V on a cluster": 0.27}], "agreement": {"margin": 0.03, "all methods but CCSD(T) on a cluster and RPBE and ωB97M-V on a cluster": {"on_each_member's_sign": {"agree": 1, "disagree": 0, "too_close_to_tell": 1}, "on_each_pair's_order": {"agree": 1, "disagree": 0}}, "all methods": {"on_each_member's_sign": {"agree": 1, "disagree": 1}, "on_each_pair's_order": {"agree": 1, "disagree": 0}}, "HSE06-D3(BJ) against r²SCAN+rVV10": {"on_each_member's_sign": {"agree": 1, "disagree": 0, "too_close_to_tell": 1}, "on_each_pair's_order": {"agree": 1, "disagree": 0}, "mean_difference": -0.135, "mean_absolute_difference_as_percent_of_the_mean_size": 81.8, "mean_absolute_difference_in_changes_between_members_as_percent_of_their_mean_size": 3.0}, "rev-vdW-DF2 against r²SCAN+rVV10": {"on_each_member's_sign": {"agree": 1, "disagree": 0, "too_close_to_tell": 1}, "on_each_pair's_order": {"agree": 1, "disagree": 0}, "mean_difference": -0.005, "mean_absolute_difference_as_percent_of_the_mean_size": 3.0, "mean_absolute_difference_in_changes_between_members_as_percent_of_their_mean_size": 3.0}, "CCSD(T) on a cluster against r²SCAN+rVV10": {"on_each_member's_sign": {"agree": 1, "disagree": 0, "too_close_to_tell": 1}, "on_each_pair's_order": {"agree": 1, "disagree": 0}, "mean_difference": -0.09, "mean_absolute_difference_as_percent_of_the_mean_size": 54.5, "mean_absolute_difference_in_changes_between_members_as_percent_of_their_mean_size": 6.1}, "RPBE against r²SCAN+rVV10": {"on_each_member's_sign": {"agree": 1, "disagree": 0, "too_close_to_tell": 1}, "on_each_pair's_order": {"agree": 1, "disagree": 0}, "mean_difference": 0.135, "mean_absolute_difference_as_percent_of_the_mean_size": 81.8, "mean_absolute_difference_in_changes_between_members_as_percent_of_their_mean_size": 3.0}, "ωB97M-V on a cluster against r²SCAN+rVV10": {"on_each_member's_sign": {"agree": 1, "disagree": 0, "too_close_to_tell": 1}, "on_each_pair's_order": {"agree": 1, "disagree": 0}, "mean_difference": -0.045, "mean_absolute_difference_as_percent_of_the_mean_size": 27.3, "mean_absolute_difference_in_changes_between_members_as_percent_of_their_mean_size": 3.0}}}]}